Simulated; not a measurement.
{"formula": "Bi2ZnO4", "space_group": "C2/m", "property": "infrared spectrum", "method": {"name": "r²SCAN, from the harmonic vibrations at Γ and the Born charges", "program": "dft", "known_error": "In our tests of r²SCAN on 200 measured infrared and Raman lines of 41 crystals, half of the frequencies were within 1.6% and nine in ten within 7%, soft ones worst, but no intensity was compared with a measurement."}, "notes": ["By symmetry, the optical modes are 6Ag + 3Bg, seen in Raman spectra alone; and 3Au + 6Bu, seen in infrared spectra alone.", "Only a few kinds of bond are examined in naming a mode's motion, so it may also stretch others.", "The lines are at their harmonic, transverse frequencies. Stability away from Γ wasn't calculated. Intensities are areas, averaged over directions and for a mole of the formula as it's written. A relative one has the largest as 100, and is null where symmetry forbids the line. Brackets give the direction of the field that is absorbed. Only the main shares of the kinetic energy are given.", "The values leave out spin–orbit coupling.", "The remaining notes are on the crystal's structure and ground state.", "The gap of an oxide of Zn, Cd, In or tetravalent Sn in r²SCAN is often half the real one."], "caution": "Some of these results are doubtful; see the notes after them.", "structure": {"cell": {"a": 10.321, "b": 3.416, "c": 6.657, "beta": 116.09}, "sites": [["Bi", "4i", 0.2024, 0, 0.7278], ["Zn", "2a", 0, 0, 0], ["O", "4i", 0.1691, 0, 0.2997], ["O", "4i", 0.376, 0, 0.0575]], "relaxed_in": "r²SCAN", "starting_structure": "a calculated one from the Alexandria database"}, "values": {"infrared_active_lines": 9, "strongest_line_cm-1": 133, "its_intensity_km_per_mol": 1616, "total_intensity_km_per_mol": 5745, "highest_polar_longitudinal_frequency_cm-1": 588, "lines": [{"frequency_cm-1": 26, "symmetry": "Au (∥ b)", "relative_intensity": 38, "raman_active": false, "kinetic_energy": "Zn 78%, O 19%", "motion": "stretches Zn–O"}, {"frequency_cm-1": 56, "symmetry": "Bg", "relative_intensity": null, "raman_active": true, "kinetic_energy": "Bi 98%"}, {"frequency_cm-1": 103, "symmetry": "Bu (⊥ b)", "relative_intensity": 67, "raman_active": false, "kinetic_energy": "O 59%, Zn 25%, Bi 17%"}, {"frequency_cm-1": 105, "symmetry": "Ag", "relative_intensity": null, "raman_active": true, "kinetic_energy": "Bi 95%"}, {"frequency_cm-1": 129, "symmetry": "Bu (⊥ b)", "relative_intensity": 19, "raman_active": false, "kinetic_energy": "Zn 79%", "motion": "stretches Zn–O"}, {"frequency_cm-1": 130, "symmetry": "Ag", "relative_intensity": null, "raman_active": true, "kinetic_energy": "Bi 91%"}, {"frequency_cm-1": 133, "symmetry": "Au (∥ b)", "relative_intensity": 100, "raman_active": false, "kinetic_energy": "O 71%, Bi 19%"}, {"frequency_cm-1": 269, "symmetry": "Bu (⊥ b)", "relative_intensity": 9, "raman_active": false, "kinetic_energy": "Zn 50%, O 32%, Bi 18%"}, {"frequency_cm-1": 273, "symmetry": "Ag", "relative_intensity": null, "raman_active": true, "kinetic_energy": "O 93%", "motion": "stretches Zn–O"}, {"frequency_cm-1": 283, "symmetry": "Bg", "relative_intensity": null, "raman_active": true, "kinetic_energy": "O 99%", "motion": "stretches Zn–O"}, {"frequency_cm-1": 373, "symmetry": "Bu (⊥ b)", "relative_intensity": 52, "raman_active": false, "kinetic_energy": "O 84%"}, {"frequency_cm-1": 387, "symmetry": "Bg", "relative_intensity": null, "raman_active": true, "kinetic_energy": "O 99%"}, {"frequency_cm-1": 400, "symmetry": "Au (∥ b)", "relative_intensity": 24, "raman_active": false, "kinetic_energy": "O 99%"}, {"frequency_cm-1": 400, "symmetry": "Ag", "relative_intensity": null, "raman_active": true, "kinetic_energy": "O 95%"}, {"frequency_cm-1": 465, "symmetry": "Bu (⊥ b)", "relative_intensity": 23, "raman_active": false, "kinetic_energy": "O 91%", "motion": "stretches Zn–O"}, {"frequency_cm-1": 475, "symmetry": "Ag", "relative_intensity": null, "raman_active": true, "kinetic_energy": "O 99%"}, {"frequency_cm-1": 499, "symmetry": "Ag", "relative_intensity": null, "raman_active": true, "kinetic_energy": "O 98%", "motion": "stretches Zn–O"}, {"frequency_cm-1": 524, "symmetry": "Bu (⊥ b)", "relative_intensity": 23, "raman_active": false, "kinetic_energy": "O 96%"}]}, "ground_state": {"method": "r²SCAN", "program": "dft", "energy_above_hull_meV_per_atom": 61, "magnetic_order": "none"}, "notes_on_the_results": {"notes": ["The Born charges, as means over directions and each element's atoms, are 3.90 for Bi, 2.42 for Zn and −2.56 for O. A line's dipole needn't follow from the mean Born charges, since their principal values run from 2.24 to 4.86 for Bi, from 1.51 to 3.22 for Zn and from −3.28 to −1.68 for O.", "The polar mode at 26 cm⁻¹ is so soft that a small error in the forces would move it far.", "The remaining notes are on the crystal's structure and ground state.", "The crystal's relaxation moved far from the starting structure.", "The crystal's relaxation began in space group C2/c with 14 atoms in the primitive cell, and ended within 0.03 Å of the higher symmetry of space group C2/m.", "Another structure of this formula, one built by analogy with a form of ZnSb₂O₄, in space group P4_2/mbc, lies 12 meV per atom below the crystal."]}, "run_times": {"this_property": ["r²SCAN DFPT Γ-point phonons, permittivity and Born charges with their ground state (7 atoms, 144 k-points, further k-points of its own for the field's response): 24 s on 16 vCPUs (AMD EPYC).", "r²SCAN DFPT Γ-point phonons with their ground state (7 atoms, 648 k-points): 36 s on 16 vCPUs (AMD EPYC).", "Together these used 16 vCPU-minutes."]}}